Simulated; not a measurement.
{"formula": "Rb2HfBr2F4", "space_group": "I4/mmm", "property": "band gap", "method": {"name": "HSE06, without phonons or spin–orbit coupling, but for the values that name the coupling", "program": "dft"}, "notes": ["The change that spin–orbit coupling makes to the gap is from HSE06 made self-consistent with it."], "structure": {"cell": {"a": 7.139, "c": 9.15}, "sites": [["Rb", "4d", 0, 0.5, 0.25], ["Hf", "2a", 0, 0, 0], ["Br", "4e", 0, 0, 0.2904], ["F", "8i", 0.2776, 0, 0]], "relaxed_in": "r²SCAN+rVV10", "starting_structure": "a calculated one, made by putting other elements into a structure from the Materials Project or the Crystallography Open Database and relaxing it with the learned potential PET-OMat"}, "values": {"band_gap_eV": 6.73, "gap_type": "direct", "valence_top_at": "Γ", "conduction_bottom_at": "Γ", "least_direct_gap_eV": 6.73, "band_gap_with_spin_orbit_eV": 6.61, "least_direct_gap_with_spin_orbit_eV": 6.61}, "ground_state": {"method": "r²SCAN+rVV10", "program": "dft", "energy_above_hull_meV_per_atom": 61, "band_gap_eV": 5.88, "band_gap_with_spin_orbit_eV": 5.66, "magnetic_order": "none"}, "notes_on_the_results": {"on_the_method": {"known_error": "In our tests on 19 halides to which it gave over 6 eV, HSE06 was 2 eV narrower than the measured gap on average."}}, "run_times": {"this_property": ["HSE06 single point with band energies, 2 runs (9 atoms): 7 s (16 k-points, bands at 1 k-point) and 9 s (3×3×3 k-mesh, bands at 6 k-points) on 16 vCPUs (AMD EPYC).", "HSE06+SOC single point with band energies (9 atoms, 16 k-points, bands at 1 k-point): 25 s on 16 vCPUs (AMD EPYC).", "Together these used 11 vCPU-minutes."]}}